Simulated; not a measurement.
{"formula": "BaAg2SnGe", "space_group": "P4/nmm", "property": "electric field gradients and quadrupole couplings", "method": {"name": "r²SCAN", "program": "dft", "known_error": "In our tests on 74 crystals, 83 quadrupole couplings of various elements lay typically 10% from the measured ones, and within 25% four times in five, though small ones can be far off."}, "notes": ["The gradients are for atoms at rest. Vzz is the tensor's principal value of largest size. A coupling is the size of eQVzz/h, for the isotope's tabulated quadrupole moment Q (Stone, IAEA, INDC(NDS)-0833, 2021). A site's number counts its element's sites in the structure's order.", "Spin–orbit coupling is left out, which can move the gradients at and beside Sn. In our tests it moved some heavy elements' by next to nothing, and Bi's in Bi₂Se₃ by over half."], "caution": "Some of these results are doubtful; see the notes after them.", "values": {"sites": {"Ba": {"Vzz_1e21_V_per_m2": 3.09, "asymmetry": 0.0, "Vzz_axis": "along c", "isotope": "137Ba", "quadrupole_coupling_size_MHz": 17.6, "highest_NQR_line_MHz": 8.81}, "Ag1": {"Vzz_1e21_V_per_m2": 1.29, "asymmetry": 0.0}, "Ag2": {"Vzz_1e21_V_per_m2": -3.57, "asymmetry": 0.0}, "Sn": {"Vzz_1e21_V_per_m2": -16.1, "asymmetry": 0.0}, "Ge": {"Vzz_1e21_V_per_m2": 2.06, "asymmetry": 0.0, "isotope": "73Ge", "quadrupole_coupling_size_MHz": 9.78, "highest_NQR_line_MHz": 1.63}}}, "structure": {"origin_choice": 2, "cell": {"a": 4.661, "c": 11.411}, "sites": [["Ba", "2c", 0.25, 0.25, 0.2334], ["Ag", "2a", 0.75, 0.25, 0], ["Ag", "2c", 0.25, 0.25, 0.6491], ["Sn", "2b", 0.75, 0.25, 0.5], ["Ge", "2c", 0.25, 0.25, 0.8805]], "relaxed_in": "r²SCAN", "starting_structure": "a calculated one from the Open Quantum Materials Database"}, "ground_state": {"method": "r²SCAN", "program": "dft", "energy_above_hull_meV_per_atom": 51, "magnetic_order": "none"}, "notes_on_the_results": {"notes": ["At Ag1, Ag2, Sn and Ge, a coarser mesh of k-points may change the gradient by up to a quarter, or by 0.04 × 10²¹ V/m² where it is small."]}, "run_times": {"this_property": ["r²SCAN single point with electric field gradients, 2 runs (10 atoms): 11 s (1,620 k-points) and 14 s (768 k-points) on 16 vCPUs."]}}